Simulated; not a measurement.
{"formula": "Co3Nb(PO4)4", "space_group": "Pm", "property": "relaxed structure and formation energy", "method": {"name": "r²SCAN+U (U = 2.3 eV on Co)", "program": "dft", "known_error": "On oxides and halides with a U in our tests, it missed measured formation enthalpies by 0.03 eV per atom and volumes by 1% on average. Its competing phases and elements may have used any of our builds. Put on one zero, their energies agreed within 0.13 meV per atom in nine of ten, but about one magnetic run in fifty ended in another state."}, "notes": ["A learned potential took the relaxation's first steps, and DFT finished it. No distortion of lower symmetry was looked for, except any that an order of spins or orbitals brings, so the crystal may be unstable against one.", "The hull is built from a list of measured and predicted phases of these elements, in the same method. Most of those were relaxed by a learned potential and then loosely by DFT, which in a few left the potential's cell as it was.", "The energies of the metals with a U, and of O₂, F₂ and Cl₂, each have a shift that is fitted to measured formation enthalpies.", "A label such as Co1 counts that element's sites, in the structure's order.", "The formation energy is relative to Co's fitted energy, bcc Nb, black P (measured enthalpies usually start from red P or else from white P, which lies higher) and O₂'s fitted energy.", "Its gap is called direct or indirect in the zone of the magnetic cell, which is twice as large as the crystal's primitive cell and folds its bands.", "In our tests on oxides, the gap in r²SCAN with a U missed measured ones by 0.5 eV on average, and was about as often too wide as too narrow.", "r²SCAN+U can choose the wrong magnetic order, or give one to a crystal that really has none."], "caution": "Some of these results are doubtful; see the notes after them.", "structure": {"cell": {"a": 4.913, "b": 5.899, "c": 9.845, "beta": 90.84}, "sites": [["Co", "1a", 0, 0, 0], ["Co", "1a", 0.3856, 0, 0.4825], ["Co", "1b", 0.5191, 0.5, 0.0327], ["Nb", "1b", 0.9048, 0.5, 0.546], ["P", "1a", 0.566, 0, 0.1675], ["P", "1a", 0.8789, 0, 0.6797], ["P", "1b", 0.0536, 0.5, 0.8686], ["P", "1b", 0.319, 0.5, 0.355], ["O", "1a", 0.1777, 0, 0.6517], ["O", "1a", 0.257, 0, 0.1382], ["O", "1a", 0.6046, 0, 0.3209], ["O", "1a", 0.7989, 0, 0.8259], ["O", "1b", 0.1141, 0.5, 0.7065], ["O", "1b", 0.2914, 0.5, 0.2066], ["O", "1b", 0.6156, 0.5, 0.4074], ["O", "1b", 0.7493, 0.5, 0.8704], ["O", "2c", 0.1662, 0.3026, 0.4314], ["O", "2c", 0.1969, 0.2921, 0.9287], ["O", "2c", 0.7112, 0.2025, 0.0985], ["O", "2c", 0.7366, 0.207, 0.6016]], "relaxed_in": "r²SCAN+U (U = 2.3 eV on Co)", "before_relaxation": {"source": "a calculated one from the Alexandria database", "space_group": "Pm", "cell": {"a": 4.992, "b": 6.009, "c": 9.983, "beta": 90.71}, "sites": [["Co", "1a", 0, 0, 0], ["Co", "1a", 0.4029, 0, 0.4835], ["Co", "1b", 0.5189, 0.5, 0.0343], ["Nb", "1b", 0.923, 0.5, 0.5478], ["P", "1a", 0.5639, 0, 0.1646], ["P", "1a", 0.8977, 0, 0.6776], ["P", "1b", 0.0544, 0.5, 0.8741], ["P", "1b", 0.34, 0.5, 0.359], ["O", "1a", 0.1945, 0, 0.6498], ["O", "1a", 0.2572, 0, 0.1351], ["O", "1a", 0.5996, 0, 0.3172], ["O", "1a", 0.8183, 0, 0.8232], ["O", "1b", 0.1153, 0.5, 0.7125], ["O", "1b", 0.3099, 0.5, 0.2116], ["O", "1b", 0.6349, 0.5, 0.4093], ["O", "1b", 0.7526, 0.5, 0.8761], ["O", "2c", 0.1883, 0.3043, 0.4352], ["O", "2c", 0.1985, 0.2947, 0.933], ["O", "2c", 0.7094, 0.2007, 0.0967], ["O", "2c", 0.7552, 0.2046, 0.6003]]}}, "values": {"formation_energy_eV_per_atom": -2.208, "energy_above_hull_meV_per_atom": 75, "band_gap_eV": 0.88, "gap_is_direct": false, "least_direct_gap_eV": 0.89, "density_g_per_cm3": 3.78, "volume_Å3_per_atom": 11.89, "magnetic_order": "antiferromagnetic", "kind_of_order_is_decided_in_this_method": false, "net_moment_μB_per_formula_unit": 0.0, "dimensions_of_bonding": 3, "is_polar": true, "nearest_neighbours_Å": {"P–O": 1.47, "Co–O": 1.84, "Nb–O": 1.87}, "neighbours": {"Co1": "6 O (1 at 1.84, 1 at 1.97 and 4 at 2.10 Å) [CoO₆ octahedron, uneven bonds, angles 69 to 110°]", "Co2": "6 O (4 at 1.93 to 2.14 and 2 at 2.40 Å) [CoO₆ octahedron, uneven bonds, angles 61 to 113°]", "Co3": "6 O at 1.97 to 2.24 Å [CoO₆ octahedron, uneven bonds, angles 66 to 114°]", "Nb": "6 O at 1.87 to 2.08 Å", "P1, P2, P3 and P4": "4 O at 1.47 to 1.63 Å", "O1, O2, O3, O4, O6 and O8": "1 P at 1.47 to 1.54 Å and 1 Co at 1.84 to 2.06 Å (P–O–Co 127 to 143°)", "O5 and O7": "1 P at 1.54 to 1.63 Å and 1 Nb at 1.87 to 1.96 Å (P–O–Nb 136 to 155°)", "O9": "1 P at 1.58 Å, 1 Nb at 2.08 Å and 1 Co at 2.14 Å", "O10 and O11": "1 P at 1.53 to 1.55 Å and 2 Co at 2.09 to 2.24 Å", "O12": "1 P at 1.60 Å, 1 Nb at 2.00 Å (P–O–Nb 128°) and 1 Co at 2.40 Å"}, "shortest_distances_of_other_pairs_Å": {"Co–Co": 3.8, "Co–Nb": 3.84}, "lowest_mixture_of_other_formulas": [{"formula": "Co2P2O7", "space_group": "P2_1/c", "share_of_atoms": 0.688, "formation_energy_eV_per_atom": -2.133, "structure_is_from": "the Materials Project"}, {"formula": "NbO(PO4)", "space_group": "P2_1/c", "share_of_atoms": 0.292, "formation_energy_eV_per_atom": -2.8, "structure_is_from": "the Materials Project"}, {"formula": "O2", "share_of_atoms": 0.021}], "energy_above_that_mixture_meV_per_atom": 75}, "notes_on_the_results": {"notes": ["Through their 6 O, Co1 and Co3 each share an edge with 1 P, and corners with 4 Co (Co–O–Co 128 to 130°) and 4 P. Through its 6 O, Co2 shares an edge with 1 P, and corners with 4 Nb and 4 P. Through its 6 O, Nb shares an edge with 1 P, and corners with 4 Co and 4 P. Through its 4 O, each P shares edges with 0 to 1 Co and 0 to 1 Nb, and corners with 2 to 4 Co and 0 to 2 Nb.", "No other structure of this formula was found to lie lower.", "Occupations of the d shells' natural orbitals, out of 1 for each spin, with U = 2.3 eV on Co: Co1, majority 1.00 × 3, 0.99 × 2 and minority 1.00, 0.32, 0.22, 0.16, 0.15; Co2, majority 1.00 × 3, 0.99, 0.98 and minority 0.99 × 2, 0.13, 0.06, 0.03; Co3, majority 1.00 × 3, 0.99 × 2 and minority 0.99 × 2, 0.11, 0.08, 0.03.", "The electrons with a U may settle in several states, and this is the lowest that a search found in this cell."]}, "run_times": {"relaxation_and_ground_state": ["The learned potential PET-OMat, first guess at the structure, which DFT may not use (24 atoms): 13 s on 4 vCPUs (AMD EPYC).", "r²SCAN+U single point, 4 runs (24 atoms): from 22 s (48 k-points, light settings) to 55 s (36 k-points, spin-polarised) on 4 vCPUs (AMD EPYC), summing to 2.8 min.", "r²SCAN+U single point, 32 runs (spin-polarised): from 14 s (24 atoms, 48 k-points, light settings) to 3.0 min (48 atoms, 64 k-points) on 16 vCPUs (AMD EPYC), summing to 21 min.", "r²SCAN+U search for the lowest filling of the orbitals (24 atoms, 12 k-points, spin-polarised, light settings): 12 min on 4 vCPUs (AMD EPYC).", "r²SCAN+U search for the lowest filling of the orbitals (48 atoms, 9 k-points, spin-polarised, light settings): 44 s on 16 vCPUs (AMD EPYC).", "r²SCAN+U relaxation (24 atoms, 72 k-points, spin-polarised, 9 steps): 66 s on 16 vCPUs (AMD EPYC).", "r²SCAN+U single point with band energies, 2 runs (48 atoms, 64 k-points, spin-polarised): 2.0 min (bands at 30 k-points) and 4.0 min (bands at 128 k-points) on 16 vCPUs (AMD EPYC).", "Together these used 8.8 vCPU-hours."]}}